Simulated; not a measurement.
{"formula": "CrCuAl", "space_group": "P4/nmm", "property": "relaxed structure and formation energy", "method": {"name": "r²SCAN", "program": "dft", "known_error": "On magnetic metals in our tests, it missed measured formation enthalpies by 0.08 eV per atom and volumes by 2% on average. Its competing phases and elements may have used any of our builds. Put on one zero, their energies agreed within 0.13 meV per atom in nine of ten, but about one magnetic run in fifty ended in another state."}, "notes": ["A learned potential took the relaxation's first steps, and DFT finished it. No distortion of lower symmetry was looked for, except any that an order of spins or orbitals brings, so the crystal may be unstable against one.", "The hull is built from a list of measured and predicted phases of these elements, in the same method. Most of those were relaxed by a learned potential and then loosely by DFT, which in a few left the potential's cell as it was.", "In our tests the cohesive energies of 22 transition metals missed by 0.4 eV per atom on average, and a compound carries its elements' errors in proportion.", "The states at the Fermi level are averaged over about 0.1 eV.", "The formation energy is relative to antiferromagnetic bcc Cr, fcc Cu and fcc Al.", "Our list of phases has no other structure of this formula, so none was compared.", "r²SCAN puts the magnetic metals Cr, Fe and Co too low in energy beside many of their compounds, so one that has been made can seem unstable, most of all where that element is among its competing phases. In our tests, the formation energies of CoSb, Co₂P, Zr₂Co, HfCo₂, FeGe, FeSi and Cr₃Si lay about 0.1 to 0.2 eV per atom above measured ones, but those of Pt's alloys with Cr or Fe (CrPt₃, FePt, FePt₃ and Fe₃Pt) lay about as far below.", "r²SCAN can give a metal moments that are too large, or that the real one lacks, and can choose the wrong order."], "structure": {"origin_choice": 2, "cell": {"a": 3.002, "c": 8.502}, "sites": [["Cr", "2c", 0.25, 0.25, 0.074], ["Cu", "2c", 0.25, 0.25, 0.4187], ["Al", "2c", 0.25, 0.25, 0.7401]], "relaxed_in": "r²SCAN", "before_relaxation": {"source": "a calculated one from the Alexandria database", "space_group": "P4/nmm", "origin_choice": 2, "cell": {"a": 2.971, "c": 8.572}, "sites": [["Cr", "2c", 0.25, 0.25, 0.0676], ["Cu", "2c", 0.25, 0.25, 0.4143], ["Al", "2c", 0.25, 0.25, 0.7501]]}}, "values": {"formation_energy_eV_per_atom": -0.143, "energy_above_hull_meV_per_atom": 59, "cohesive_energy_eV_per_atom": 3.8, "band_gap_eV": 0.0, "states_at_fermi_level_per_eV_per_atom": 0.49, "unenhanced_sommerfeld_coefficient_mJ_per_K2_per_mol_of_atoms": 1.16, "density_g_per_cm3": 6.18, "volume_Å3_per_atom": 12.77, "magnetic_order": "antiferromagnetic", "kind_of_order_is_decided_in_this_method": true, "net_moment_μB_per_formula_unit": 0.0, "dimensions_of_bonding": 3, "is_polar": false, "nearest_neighbours_Å": {"Cr–Cr": 2.47, "Cu–Al": 2.52}, "neighbours": {"Cr": "8 Cr (4 at 2.47 and 4 at 3.00 Å), 5 Al (4 at 2.65 and 1 at 2.84 Å) and 1 Cu at 2.93 Å", "Cu": "5 Al (4 at 2.52 and 1 at 2.73 Å), 4 Cu at 2.53 Å and 1 Cr at 2.93 Å", "Al": "5 Cu (4 at 2.52 and 1 at 2.73 Å), 5 Cr (4 at 2.65 and 1 at 2.84 Å) and 4 Al at 3.00 Å"}, "lowest_mixture_of_other_formulas": [{"formula": "Cu9Al4", "space_group": "P-43m", "share_of_atoms": 0.481, "formation_energy_eV_per_atom": -0.23, "structure_is_from": "the Materials Project"}, {"formula": "CrAl", "space_group": "Pm-3m", "share_of_atoms": 0.272, "formation_energy_eV_per_atom": -0.232, "structure_is_by_analogy": true}, {"formula": "Cr4Al", "space_group": "I4/m", "share_of_atoms": 0.247, "formation_energy_eV_per_atom": -0.113, "structure_is_from": "Alexandria"}], "energy_above_that_mixture_meV_per_atom": 59}, "notes_on_the_results": {"notes": ["The relaxed crystal is itself among the listed phases, one from Alexandria."]}, "run_times": {"relaxation_and_ground_state": ["The learned potential PET-OMat, first guess at the structure, which DFT may not use (6 atoms): 15 s on 4 vCPUs (AMD EPYC).", "r²SCAN single point, 29 runs: from 4 s (6 atoms, 484 k-points, light settings) to 2.1 min (24 atoms, 128 k-points, spin-polarised, light settings) on 4 vCPUs, summing to 10 min.", "r²SCAN single point (12 atoms, 216 k-points, spin-polarised, light settings): 9 s on 16 vCPUs (AMD EPYC).", "r²SCAN relaxation, 5 runs: from 12 s (6 atoms, 486 k-points, 6 steps) to 2.0 min (12 atoms, 324 k-points, spin-polarised, 7 steps) on 4 vCPUs, summing to 4.2 min.", "r²SCAN relaxation, 3 runs: from 9 s (6 atoms, 432 k-points, spin-polarised, 8 steps) to 17 s (12 atoms, 216 k-points, spin-polarised, 9 steps) on 16 vCPUs (AMD EPYC), summing to 36 s.", "r²SCAN single point with band energies (6 atoms, 1,024 k-points, bands at 256 k-points, spin-polarised): 56 s on 4 vCPUs (Intel Xeon 6975P-C).", "Together these used 75 vCPU-minutes."]}}